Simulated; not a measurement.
{"series": "Ions by the loss of Br from LuBrₙ, in the gas", "what_changes": "the number of Br ligands, n", "about": "These values are gathered from the members' own records, and the series may have further members that aren't given here. A pair of members is compared in the methods that have both. The methods disagree on it if two put it in opposite orders, each by more than any stated margin, and it's otherwise too close to tell if one is within that margin. Signs are counted likewise. A percentage is null where the mean size is within the margin. Agreement between methods doesn't show that they're right.", "quantities": [{"quantity": "the threshold at 0 K of dissociative attachment, with the electron on what is lost, in eV", "methods_and_checks": ["A threshold is the least energy that an electron has to bring for the parts at rest, with no barrier or resonance calculated, and a negative one means that the step gives out energy. Single points in PySCF, in a triple-zeta basis with diffuse functions (quadruple zeta for CCSD(T)), on ωB97X-D3(BJ) structures, with a shared spin–orbit shift and, unless the value is vertical, zero-point energy. A member may never have been made. Each ion has the lowest form that any start reached. Other isomers weren't searched for, and may lie lower. Thresholds of attachment aren't checked against measurements."], "members": [{"member": "e⁻ + LuBr → Lu + Br⁻", "note": "The spin–orbit shift, which is only rough for a transition metal's ions, is 0.11 eV for this value. One determinant may give only part of the spin–orbit lowering of the free Lu, so thresholds that produce it may be too high.", "ωB97M-V": 1.62, "PBE0-D3(BJ)": 1.57, "r²SCAN-D4": 1.46, "B2GP-PLYP-D3(BJ)": 1.83, "CCSD(T)": 1.67}, {"member": "e⁻ + LuBr2 → LuBr + Br⁻", "ωB97M-V": 0.41, "PBE0-D3(BJ)": 0.68, "r²SCAN-D4": 0.93, "B2GP-PLYP-D3(BJ)": 0.52, "CCSD(T)": 0.46}, {"member": "e⁻ + LuBr3 → LuBr2 + Br⁻", "ωB97M-V": 1.28, "PBE0-D3(BJ)": 1.23, "r²SCAN-D4": 1.29, "B2GP-PLYP-D3(BJ)": 1.3, "CCSD(T)": 1.25}], "agreement": {"margin": 0.05, "all methods": {"on_each_member's_sign": {"agree": 3, "disagree": 0}, "on_each_pair's_order": {"agree": 3, "disagree": 0}}, "PBE0-D3(BJ) against ωB97M-V": {"on_each_member's_sign": {"agree": 3, "disagree": 0}, "on_each_pair's_order": {"agree": 3, "disagree": 0}, "mean_difference": 0.0567, "mean_absolute_difference_as_percent_of_the_mean_size": 11.2, "mean_absolute_difference_in_changes_between_members_as_percent_of_their_mean_size": 26.4}, "r²SCAN-D4 against ωB97M-V": {"on_each_member's_sign": {"agree": 3, "disagree": 0}, "on_each_pair's_order": {"agree": 3, "disagree": 0}, "mean_difference": 0.123, "mean_absolute_difference_as_percent_of_the_mean_size": 20.8, "mean_absolute_difference_in_changes_between_members_as_percent_of_their_mean_size": 56.2}, "B2GP-PLYP-D3(BJ) against ωB97M-V": {"on_each_member's_sign": {"agree": 3, "disagree": 0}, "on_each_pair's_order": {"agree": 3, "disagree": 0}, "mean_difference": 0.113, "mean_absolute_difference_as_percent_of_the_mean_size": 10.3, "mean_absolute_difference_in_changes_between_members_as_percent_of_their_mean_size": 15.7}, "CCSD(T) against ωB97M-V": {"on_each_member's_sign": {"agree": 3, "disagree": 0}, "on_each_pair's_order": {"agree": 3, "disagree": 0}, "mean_difference": 0.0233, "mean_absolute_difference_as_percent_of_the_mean_size": 3.9, "mean_absolute_difference_in_changes_between_members_as_percent_of_their_mean_size": 6.6}}}, {"quantity": "the threshold at 0 K of dissociative ionisation, in eV", "methods_and_checks": ["A threshold is the least energy that an electron has to bring for the parts at rest, with no barrier or resonance calculated, and a negative one means that the step gives out energy. Single points in PySCF, in a triple-zeta basis with diffuse functions (quadruple zeta for CCSD(T)), on ωB97X-D3(BJ) structures, with a shared spin–orbit shift and, unless the value is vertical, zero-point energy. A member may never have been made. Each ion has the lowest form that any start reached. Other isomers weren't searched for, and may lie lower. The check that follows covers only the members that are marked as within it. On 16 measured thresholds of dissociative ionisation (of halomethanes, three hydrides and three carbonyls), ωB97M-V is off by a mean of 0.25 eV (2.1%), which passes the limit of 3% that was set beforehand, as do its trends."], "members": [{"member": "e⁻ + LuBr → Lu⁺ + Br + 2 e⁻", "note": "The spin–orbit shift, which is only rough for a transition metal's ions, is 0.12 eV for this value.", "ωB97M-V": 10.12, "PBE0-D3(BJ)": 10.38, "r²SCAN-D4": 10.67, "B2GP-PLYP-D3(BJ)": 10.21, "CCSD(T)": 10.14}, {"member": "e⁻ + LuBr2 → LuBr⁺ + Br + 2 e⁻", "ωB97M-V": 10.83, "PBE0-D3(BJ)": 10.85, "r²SCAN-D4": 11.01, "B2GP-PLYP-D3(BJ)": 10.73, "CCSD(T)": 10.81}, {"member": "e⁻ + LuBr3 → LuBr2⁺ + Br + 2 e⁻", "ωB97M-V": 11.4, "PBE0-D3(BJ)": 11.4, "r²SCAN-D4": 11.5, "B2GP-PLYP-D3(BJ)": 11.46, "CCSD(T)": 11.42}], "agreement": {"margin": 0.05, "all methods": {"on_each_member's_sign": {"agree": 3, "disagree": 0}, "on_each_pair's_order": {"agree": 3, "disagree": 0}}, "PBE0-D3(BJ) against ωB97M-V": {"on_each_member's_sign": {"agree": 3, "disagree": 0}, "on_each_pair's_order": {"agree": 3, "disagree": 0}, "mean_difference": 0.0933, "mean_absolute_difference_as_percent_of_the_mean_size": 0.9, "mean_absolute_difference_in_changes_between_members_as_percent_of_their_mean_size": 20.3}, "r²SCAN-D4 against ωB97M-V": {"on_each_member's_sign": {"agree": 3, "disagree": 0}, "on_each_pair's_order": {"agree": 3, "disagree": 0}, "mean_difference": 0.277, "mean_absolute_difference_as_percent_of_the_mean_size": 2.6, "mean_absolute_difference_in_changes_between_members_as_percent_of_their_mean_size": 35.2}, "B2GP-PLYP-D3(BJ) against ωB97M-V": {"on_each_member's_sign": {"agree": 3, "disagree": 0}, "on_each_pair's_order": {"agree": 3, "disagree": 0}, "mean_difference": 0.0167, "mean_absolute_difference_as_percent_of_the_mean_size": 0.8, "mean_absolute_difference_in_changes_between_members_as_percent_of_their_mean_size": 14.8}, "CCSD(T) against ωB97M-V": {"on_each_member's_sign": {"agree": 3, "disagree": 0}, "on_each_pair's_order": {"agree": 3, "disagree": 0}, "mean_difference": 0.00667, "mean_absolute_difference_as_percent_of_the_mean_size": 0.2, "mean_absolute_difference_in_changes_between_members_as_percent_of_their_mean_size": 3.1}}}, {"quantity": "the threshold at 0 K of dissociative attachment, with the electron on what remains, in eV", "methods_and_checks": ["A threshold is the least energy that an electron has to bring for the parts at rest, with no barrier or resonance calculated, and a negative one means that the step gives out energy. Single points in PySCF, in a triple-zeta basis with diffuse functions (quadruple zeta for CCSD(T)), on ωB97X-D3(BJ) structures, with a shared spin–orbit shift and, unless the value is vertical, zero-point energy. A member may never have been made. Each ion has the lowest form that any start reached. Other isomers weren't searched for, and may lie lower. Thresholds of attachment aren't checked against measurements."], "members": [{"member": "e⁻ + LuBr2 → LuBr⁻ + Br", "ωB97M-V": 3.4, "PBE0-D3(BJ)": 3.44, "r²SCAN-D4": 3.63, "B2GP-PLYP-D3(BJ)": 3.47, "CCSD(T)": 3.27}, {"member": "e⁻ + LuBr3 → LuBr2⁻ + Br", "ωB97M-V": 2.58, "PBE0-D3(BJ)": 2.78, "r²SCAN-D4": 3.06, "B2GP-PLYP-D3(BJ)": 2.73, "CCSD(T)": 2.59}], "agreement": {"margin": 0.05, "all methods": {"on_each_member's_sign": {"agree": 2, "disagree": 0}, "on_each_pair's_order": {"agree": 1, "disagree": 0}}, "PBE0-D3(BJ) against ωB97M-V": {"on_each_member's_sign": {"agree": 2, "disagree": 0}, "on_each_pair's_order": {"agree": 1, "disagree": 0}, "mean_difference": 0.12, "mean_absolute_difference_as_percent_of_the_mean_size": 4.0, "mean_absolute_difference_in_changes_between_members_as_percent_of_their_mean_size": 19.5}, "r²SCAN-D4 against ωB97M-V": {"on_each_member's_sign": {"agree": 2, "disagree": 0}, "on_each_pair's_order": {"agree": 1, "disagree": 0}, "mean_difference": 0.355, "mean_absolute_difference_as_percent_of_the_mean_size": 11.9, "mean_absolute_difference_in_changes_between_members_as_percent_of_their_mean_size": 30.5}, "B2GP-PLYP-D3(BJ) against ωB97M-V": {"on_each_member's_sign": {"agree": 2, "disagree": 0}, "on_each_pair's_order": {"agree": 1, "disagree": 0}, "mean_difference": 0.11, "mean_absolute_difference_as_percent_of_the_mean_size": 3.7, "mean_absolute_difference_in_changes_between_members_as_percent_of_their_mean_size": 9.8}, "CCSD(T) against ωB97M-V": {"on_each_member's_sign": {"agree": 2, "disagree": 0}, "on_each_pair's_order": {"agree": 1, "disagree": 0}, "mean_difference": -0.06, "mean_absolute_difference_as_percent_of_the_mean_size": 2.3, "mean_absolute_difference_in_changes_between_members_as_percent_of_their_mean_size": 17.1}}}]}